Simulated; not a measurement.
{"formula": "TiMnAs", "space_group": "Pnma", "property": "magnetic moments under pressure", "method": {"name": "r²SCAN, from cells of slightly less and more volume with the shape and atoms relaxed, at 0 K", "program": "dft", "known_error": "In our tests of r²SCAN on three strongly magnetic metals, the net moment's fall with pressure was within 12% of the measured one in two of them, but three times too small in YFe₂, and in 29 crystals whose d ln m/d ln V was 1 or more, another meta-GGA found no magnetic order in half, and typically differed by a factor of two in the rest."}, "notes": ["r²SCAN can give V, Cr or Mn moments that are too large, or that the real metal lacks, and may then make it far too soft. In one test, on ten metals in which a third or more of the atoms were of those elements and had at least 1 μB, three bulk moduli were 24 to 43% below the measured ones, and the rest within 18%.", "The remaining notes are on the crystal's structure and ground state.", "r²SCAN can give a metal moments that are too large, or that the real one lacks, and can choose the wrong order."], "structure": {"cell": {"a": 6.366, "b": 3.603, "c": 7.636}, "sites": [["Ti", "4c", 0.0472, 0.25, 0.1789], ["Mn", "4c", 0.1352, 0.25, 0.5619], ["As", "4c", 0.2465, 0.25, 0.8692]], "relaxed_in": "r²SCAN", "starting_structure": "a calculated one from the Open Quantum Materials Database"}, "values": {"log_moment_slope_with_log_volume": 2.33, "hydrostatic_bulk_modulus_GPa": 113}, "ground_state": {"method": "r²SCAN", "program": "dft", "energy_above_hull_meV_per_atom": 0, "magnetic_order": "ferrimagnetic"}, "notes_on_the_results": {"notes": ["With 2% less and more volume (steps of 0.02 in ln V), and the shape and atoms relaxed, in the same magnetic order, the pressure changes by +2.41 and −2.13 GPa, which is a bulk modulus of 113 GPa. Each 1% of volume changes a by 0.33%, b by 0.35% and c by 0.32%.", "The integral of the spin density's size, which is 1.30 μB per atom, changes by −4.64% when squeezed and by +4.68% when stretched, so d ln m/d ln V is 2.33. The net moment changes by −0.004 and +0.004 μB per formula unit."]}, "run_times": {"this_property": ["r²SCAN relaxation in a fixed cell, 6 runs (12 atoms, 500 k-points, spin-polarised): from 27 s (3 steps) to 81 s (4 steps) on 16 vCPUs, summing to 5.3 min."]}}